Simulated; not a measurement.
{"formula": "LaMoN3", "space_group": "R3c", "property": "electronic permittivity and Born charges", "method": {"name": "HSE06 perturbation theory, with the ions held, on the structure from r²SCAN", "program": "dft", "known_error": "In our tests of HSE06 on 19 crystals without moments, the electronic permittivity was typically 2% from the measured one, and at worst 35% too low."}, "notes": ["The indices and the reflectance, at normal incidence, hold well below the gap and above the vibrations, and the polarisability is by Clausius and Mossotti's relation. A single permittivity is a mean over directions, and the single index and the reflectance follow from the mean electronic permittivity. The principal indices are listed lowest first, and the birefringence is their spread.", "Tensors have x along a and y in the plane of a and b, and a Born tensor is that of the atom at its site's listed position, with a row for each direction of the field.", "The structure's stability wasn't tested in HSE06.", "The remaining notes are on the crystal's structure and ground state.", "The gap in r²SCAN is typically 20 to 30% too narrow, by our tests."], "caution": "Some of these results are doubtful; see the notes after them.", "structure": {"cell": {"a": 5.694, "c": 14.031}, "sites": [["La", "6a", 0, 0, 0], ["Mo", "6a", 0, 0, 0.247], ["N", "18b", 0.1147, 0.335, 0.3561]], "relaxed_in": "r²SCAN", "starting_structure": "a calculated one from the Materials Project"}, "values": {"electronic_permittivity": 10.5, "refractive_index": 3.24, "principal_refractive_indices": [2.843, 3.423, 3.423], "birefringence": 0.58, "reflectance_below_the_gap": 0.279, "electronic_polarisability_Å3_per_formula_unit": 11.9, "electronic_permittivity_tensor": [[11.7, 0, 0], [0, 11.7, 0], [0, 0, 8.08]], "born_charges_e": [{"site": "La", "mean": 4.48, "tensor": [[4.74, -0.67, 0], [0.67, 4.74, 0], [0, 0, 3.97]]}, {"site": "Mo", "mean": 7.97, "tensor": [[9.73, 0.81, 0], [-0.81, 9.73, 0], [0, 0, 4.44]]}, {"site": "N", "mean": -4.15, "tensor": [[-2.79, -0.46, -0.19], [-0.8, -6.87, -1.6], [-0.3, -1.17, -2.8]]}]}, "ground_state": {"method": "r²SCAN", "program": "dft", "energy_above_hull_meV_per_atom": 0, "magnetic_order": "none"}, "notes_on_the_results": {"notes": ["Where the gap without exact exchange is narrow or closed, as it is here, HSE06's electronic permittivity can be far off."]}, "run_times": {"this_property": ["HSE06 single point (10 atoms, 3×3×3 k-mesh): 8 s on 16 vCPUs (Intel Xeon).", "HSE06 DFPT permittivity and Born charges with their ground state (10 atoms, 3×3×3 k-mesh, further k-points of its own for the field's response): 29 s on 16 vCPUs (AMD EPYC).", "Together these used 9.9 vCPU-minutes."]}}